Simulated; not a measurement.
{"formula": "NbNi4Ru", "space_group": "F-43m", "property": "Bader charges", "method": {"name": "r²SCAN, with Bader's analysis of the density", "program": "our DFT code", "known_error": "In our tests on over 100 crystals, our DFT code's and VASP's mean charges of an element differed by 0.01 e in the median, and by about 0.3 e at most, in perchlorates, where our DFT code's match a calculation with all the electrons."}, "notes": ["A Bader charge is not an oxidation state: in a salt it's usually smaller, and in an alloy it also counts how the atoms share the space.", "Our own script averages the atoms' charges, and gives any maximum of the density on a bond between two like atoms of a non-metal or metalloid to those atoms.", "Electrons between the atoms, as in an electride, count as an atom's unless the density has a maximum there.", "The remaining notes are on the crystal's structure and ground state.", "r²SCAN can give a metal moments that are too large, or that the real one lacks, and can choose the wrong order."], "caution": "The crystal's structure or ground state is in some doubt; see the notes after the results.", "structure": {"cell": {"a": 6.609}, "sites": [["Nb", "4a", 0, 0, 0], ["Ni", "16e", 0.6242, 0.6242, 0.6242], ["Ru", "4c", 0.25, 0.25, 0.25]], "relaxed_in": "r²SCAN", "starting_structure": "a calculated one from the Alexandria database"}, "values": {"mean_charges_e": {"Nb": 1.39, "Ni": -0.25, "Ru": -0.38}, "mean_basin_volumes_Å3": {"Nb": 12.7, "Ni": 10.8, "Ru": 16.1}}, "ground_state": {"method": "r²SCAN", "program": "our DFT code", "energy_above_hull_meV_per_atom": 27, "magnetic_order": "ferromagnetic"}, "notes_on_the_results": {"notes": ["The remaining notes are on the crystal's structure and ground state.", "The ground state leaves out spin–orbit coupling, which is strong on Ru, and can change or remove the moments, and with them the order and any gap."]}, "run_times": {"this_property": ["Our DFT code, r²SCAN single point with Bader charges (6 atoms, 12×12×12 k-mesh, spin-polarised): 72 s on 4 vCPUs (AMD EPYC)."]}}